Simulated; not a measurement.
{"formula": "Sm4N2S3", "space_group": "C2/m", "property": "electric field gradients and quadrupole couplings", "method": {"name": "r²SCAN", "program": "our DFT code", "known_error": "In our tests on 74 crystals, 83 quadrupole couplings of various elements lay typically 10% from the measured ones, and within 25% four times in five, though small ones can be far off."}, "notes": ["The gradients are for atoms at rest. Vzz is the tensor's principal value of largest size. A coupling is the size of eQVzz/h, for the isotope's tabulated quadrupole moment Q (Stone, IAEA, INDC(NDS)-0833, 2021). A site's number counts its element's sites in the structure's order.", "Any hyperfine field from the 4f moments of Sm is left out.", "The remaining notes are on the crystal's structure and ground state.", "Sm is calculated as trivalent, with its 4f electrons held in the core, so their moment and levels are left out. Its PAW file is pslibrary's, regenerated with an added f projector that was set by agreement with VASP.", "Sm's empty 4f level may really lie below the conduction band, and narrow the gap.", "The gap in r²SCAN is typically 20 to 30% too narrow, by our tests."], "caution": "Some of these results are doubtful; see the notes after them.", "structure": {"cell": {"a": 13.246, "b": 3.927, "c": 10.137, "beta": 128.82}, "sites": [["Sm", "4i", 0.2439, 0, 0.3529], ["Sm", "4i", 0.4367, 0, 0.1441], ["N", "4i", 0.3543, 0, 0.6397], ["S", "2a", 0, 0, 0], ["S", "4i", 0.1698, 0, 0.781]], "relaxed_in": "r²SCAN", "starting_structure": "a measured one from the Crystallography Open Database"}, "values": {"sites": {"Sm1": {"Vzz_1e21_V_per_m2": null}, "Sm2": {"Vzz_1e21_V_per_m2": null}, "N": {"Vzz_1e21_V_per_m2": -1.82, "asymmetry": 0.12, "Vzz_axis": "at 20° to its shortest bond (to Sm)", "isotope": "14N", "quadrupole_coupling_size_MHz": 0.901, "highest_NQR_line_MHz": 0.703}, "S1": {"Vzz_1e21_V_per_m2": -2.06, "asymmetry": 0.94, "isotope": "33S", "quadrupole_coupling_size_MHz": 3.45, "highest_NQR_line_MHz": 1.96}, "S2": {"Vzz_1e21_V_per_m2": 0.48, "asymmetry": 0.89, "isotope": "33S", "quadrupole_coupling_size_MHz": 0.803, "highest_NQR_line_MHz": 0.452}}}, "ground_state": {"method": "r²SCAN", "program": "our DFT code", "energy_above_hull_meV_per_atom": 0, "magnetic_order_without_4f_moments": "none"}, "notes_on_the_results": {"notes": ["In 10²¹ V/m², Vzz comes out as +17.5 (asymmetry 0.08) at Sm1 and −14.8 (asymmetry 0.15) at Sm2. That isn't given as a value, since the 4f electrons are frozen as a round shell, which leaves out their own gradient.", "By Löwdin's projections, N's p orbital along the axis of Vzz holds 1.41 electrons, and the two across it 1.39 each on average. These counts move charge from anions to cations, so they compare only between sites with like neighbours, and to about 0.03 electron. In our tests an imbalance of under 0.2 electron followed the gradient poorly.", "Where the asymmetry is near 1, Vzz's sign and axis say little.", "The remaining notes are on the crystal's structure and ground state.", "Learned potentials relaxed some other structures of this formula and put them higher, and DFT didn't calculate them, so one may still be lower."]}, "run_times": {"this_property": ["Our DFT code, r²SCAN single point with electric field gradients (9 atoms, 180 k-points): 11 s on 4 vCPUs (AMD EPYC).", "Our DFT code, r²SCAN single point (9 atoms, 180 k-points): 17 s on 4 vCPUs (AMD EPYC).", "Together these used 1.9 vCPU-minutes."]}}